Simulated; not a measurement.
{"formula": "NaZr2TiF11", "space_group": "C2/m", "property": "effective masses", "method": {"name": "r²SCAN+U without spin–orbit coupling or phonons, as the bare bands' conductivity masses, averaged over each edge's carriers at 300 K", "program": "The DFT code and BoltzTraP2 26.3.1"}, "notes": ["A carrier's mass is the harmonic mean over directions.", "The distance to the next band is the least at one k-point, among the states within 0.1 eV of the edge.", "A density-of-states mass is that of one band with both spins which would hold as many carriers.", "The moments are held in their order, which a real crystal may have lost at 300 K. Another order, even of nearly the same energy, can halve or double a heavy mass.", "Values are capped at 50 mₑ. A heavier mass is only rough, and the interpolation's noise can make it far too light.", "These masses can depend strongly on the U, and with the same U two codes differed by a quarter in one of our tests. Real carriers in such a crystal may hop as small polarons, which are left out.", "Coordinates of k are in the reciprocal axes of the conventional cell.", "The remaining notes are on the crystal's structure and ground state.", "In our tests on five chlorides and bromides, the gap in r²SCAN with a U was up to 1.5 eV too narrow. We have tested no fluoride, whose gap may be several eV too narrow.", "r²SCAN+U can choose the wrong magnetic order, or give one to a crystal that really has none."], "caution": "Some of these results are doubtful; see the notes after them.", "structure": {"cell": {"a": 9.239, "b": 6.81, "c": 7.855, "beta": 116.3}, "sites": [["Na", "2a", 0, 0, 0], ["Zr", "4i", 0.4984, 0, 0.7679], ["Ti", "2c", 0, 0, 0.5], ["F", "2d", 0, 0.5, 0.5], ["F", "4g", 0, 0.3304, 0], ["F", "4i", 0.2531, 0, 0.6478], ["F", "4i", 0.2652, 0, 0.1075], ["F", "8j", 0.0122, 0.2087, 0.3037]], "relaxed_in": "r²SCAN+U (U = 1.4 eV on Ti)", "starting_structure": "a calculated one from the Materials Project"}, "values": {"electron_mass_mₑ": 4.4, "electron_masses_by_direction_mₑ": {"at 3° from c": 1.8, "at 3° from the normal to the bc plane": 8.6, "along b": "over 50"}, "electron_density_of_states_mass_mₑ": 7.4, "effective_density_of_conduction_states_at_300_K_per_cm3": 5e+20, "conduction_bottom_at": "near k = (0.63, 0, 0.01)", "distance_to_the_next_conduction_band_of_its_spin_eV": 0.16, "distance_to_the_conduction_bottom_of_the_other_spin_eV": 0.05, "hole_mass_mₑ": 14, "hole_masses_by_direction_mₑ": {"along b": 6.6, "at 2° from a": 16, "at 2° from the normal to the ab plane": "over 50"}, "hole_density_of_states_mass_mₑ": 7.6, "effective_density_of_valence_states_at_300_K_per_cm3": 5.3e+20, "valence_top_at": "zone-boundary point k = (1, 0, −0.5)", "distance_to_the_next_valence_band_of_its_spin_eV": 0.06, "distance_to_the_valence_top_of_the_other_spin_eV": "over 3"}, "ground_state": {"method": "r²SCAN+U", "program": "dft", "energy_above_hull_meV_per_atom": 12, "magnetic_order": "ferromagnetic", "kind_of_order_is_decided_in_this_method": false}, "notes_on_the_results": {"notes": ["Electrons, whose edge lies at a point near k = (0.63, 0, 0.01): 1.82 mₑ at 3° from c, 8.55 at 3° from the normal to the bc plane and 86 along b, with a harmonic mean of 4.42. Their density-of-states mass, that of one band with both spins which would hold as many carriers as all their valleys do, is 7.38 mₑ. At the edge's own wavevector, the next band of its spin lies 0.40 eV higher. Among the states within 0.1 eV of the edge, that vertical distance falls to about 0.16 eV. The other spin's edge lies about 0.05 eV higher.", "Holes, whose edge lies at the zone-boundary point k = (1, 0, −0.5): 6.56 mₑ along b, 16.4 at 2° from a and 190 at 2° from the normal to the ab plane, with a harmonic mean of 13.7. Their density-of-states mass, that of one band with both spins which would hold as many carriers as all their valleys do, is 7.60 mₑ. At the edge's own wavevector, the next band of its spin lies 0.18 eV lower. Among the states within 0.1 eV of the edge, that vertical distance falls to about 0.06 eV. The other spin's edge lies about 5.86 eV lower.", "The remaining notes are on the crystal's structure and ground state.", "The magnetic order is undecided, since the lowest states are too close to rank with confidence.", "The gap depends on the order: in r²SCAN+U and on the same k-points, another state, with opposed spins and no net moment, has a gap that is 0.08 eV wider."], "on_the_method": {"known_error": "We have no test on magnets or on bands as narrow as its electrons' and holes', whose masses depend strongly on the functional and the U, and whose real carriers often hop as small polarons."}}, "run_times": {"this_property": ["r²SCAN+U single point with band energies, 6 runs (15 atoms, 192 k-points, spin-polarised): from 12 s (bands at 1 k-point) to 37 s (bands at 320 k-points) on 16 vCPUs (AMD EPYC), summing to 2.5 min.", "BoltzTraP2, band interpolation and Boltzmann transport (15 atoms, 8 bands, 446 irreducible k-points): 7 s on 4 vCPUs (AMD EPYC).", "Together these used 41 vCPU-minutes."]}}